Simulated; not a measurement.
{"formula": "TlBr", "space_group": "Pm-3m", "property": "the electronic and static permittivities, Born charges and optical vibrations at Γ", "method": {"name": "the dielectric response, starting from the crystal as relaxed in HSE06+D3", "program": "our DFT code", "run_in": "HSE06+D3", "as_run": ["Our DFT code calculated the response to a field and the vibrations at Γ by perturbation theory in HSE06+D3, for the relaxed crystal."], "by_quantity": ["birefringence: HSE06+D3, of the electrons alone, at long wavelengths; in size", "refractive index: HSE06+D3, of the electrons alone, at long wavelengths"], "in_general": "Perturbation theory gives the electronic permittivity and, except in most magnets, the Born charges. Where it can't take the ground state's functional, another stands in. Harmonic vibrations give the ions' part. Against measurements, r²SCAN's electronic permittivity was typically 5% off (HSE06's 2%), at worst 31% high or 66% low, and the top frequency 3%. Across 120 crystals, r²SCAN's static permittivity was typically 4% off below 20, and 21% above. Our DFT code gives the electrons' response and force constants. A repeat uses VASP. Our own scripts take slopes where runs give only forces or Berry phases, impose symmetry and sum rules, find the modes, and apply Gonze and Lee's formulas."}, "notes": ["Our DFT code calculated the response to a field and the vibrations at Γ by perturbation theory in HSE06+D3, for the relaxed crystal."], "values": {"electronic_permittivity": 5.62, "static_permittivity": 38.1, "refractive_index": 2.37, "birefringence": 0, "lowest_optical_vibration_at_Γ_in_cm⁻¹": 44, "highest_vibration_at_Γ_without_the_longitudinal_shift_in_cm⁻¹": 44, "highest_vibration_at_Γ_with_the_longitudinal_shift_in_cm⁻¹": 115}, "structure": {"cell": {"a": 3.929}, "sites": [["Tl", "1a", 0, 0, 0], ["Br", "1b", 0.5, 0.5, 0.5]], "relaxed_in": "HSE06+D3", "starting_structure": "a measured one from the Crystallography Open Database"}, "notes_on_the_results": {"notes": ["Electronic permittivity ε∞, with the ions held: 5.62. Well below the gap and above the vibrations, the mean gives a refractive index of 2.370.", "Born charges in e, as means over directions: Tl +2.12, Br −2.12.", "Static permittivity, with the ions free and the cell held: 38.1. The ions' part comes from the vibration at 44 cm⁻¹, whose kinetic energy is 72% Br and 28% Tl.", "Optical vibrations at Γ, without the longitudinal shift, in cm⁻¹: 44* (×3). Those marked * are infrared-active. With the field that a long polar wave brings, the highest frequency in any direction is 115 cm⁻¹."]}, "run_times": {"this_calculation": ["Our DFT code, HSE06+D3 DFPT Γ-point phonons with their ground state (2 atoms, 256 k-points): 62 s on 16 vCPUs (Intel Xeon).", "Our DFT code, HSE06 single point (2 atoms, 5×5×5 k-mesh): 4 s on 16 vCPUs (Intel Xeon).", "Our DFT code, HSE06 DFPT permittivity and Born charges with their ground state (2 atoms, 5×5×5 k-mesh, 6×6×6 k-mesh for the field's response in a reduced basis, 3×3×3 k-mesh for the exact exchange in that response): 52 s on 16 vCPUs (Intel Xeon).", "Together these used 31 vCPU-minutes."]}}